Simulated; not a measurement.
{"formula": "Tl6Br5F", "space_group": "C2/m", "property": "spin–orbit splittings at the band edges", "method": {"name": "r²SCAN with spin–orbit coupling", "program": "dft", "known_error": "In our tests on 11 semiconductors with no atom heavier than tellurium, r²SCAN's split-off energies were typically 5% under the measured ones (in Carrier and Wei, arXiv:cond-mat/0403409), while its gaps are usually too narrow, and its spin splittings have had only one test against measurement (Sakano et al., arXiv:1205.3005)."}, "notes": ["The bands, and so the gap, were made self-consistent with spin–orbit coupling, with no atom moved.", "The crystal has an inversion, which with time reversal keeps every level twofold, so no band's spins are split.", "Coordinates of k are in the reciprocal axes of the conventional cell.", "The remaining notes are on the crystal's structure and ground state.", "Without spin–orbit coupling, the gap in r²SCAN+rVV10 of a halide of Tl or Pb is typically about 10% too narrow.", "With spin–orbit coupling a gap in r²SCAN+rVV10 is usually too narrow, so it needn't be nearer the real one than the gap without."], "structure": {"cell": {"a": 7.553, "b": 14.17, "c": 7.802, "beta": 112.74}, "sites": [["Tl", "4i", 0.3113, 0, 0.7404], ["Tl", "8j", 0.2165, 0.3487, 0.7229], ["Br", "2a", 0, 0, 0], ["Br", "4g", 0, 0.3051, 0], ["Br", "4h", 0, 0.1492, 0.5], ["F", "2d", 0, 0.5, 0.5]], "relaxed_in": "r²SCAN+rVV10", "starting_structure": "a calculated one from the Alexandria database"}, "values": {"r²SCAN_gap_without_the_coupling_eV": 2.12, "r²SCAN_gap_with_the_coupling_eV": 1.91, "valence_top_at": "zone-boundary point k = (0, 1, 0)", "conduction_bottom_at": "Γ", "valence_spin_splitting_meV": 0, "valence_spin_splitting_coefficient_α_eV_Å": 0, "conduction_spin_splitting_meV": 0, "conduction_spin_splitting_coefficient_α_eV_Å": 0}, "ground_state": {"method": "r²SCAN+rVV10", "program": "dft", "energy_above_hull_meV_per_atom": 52, "magnetic_order": "none"}, "notes_on_the_results": {"notes": ["Without the coupling, neither edge is a threefold level that lies clear of the other bands, so no split-off energy is given."]}, "run_times": {"this_property": ["r²SCAN single point, 2 runs (12 atoms): 12 s (3×3×3 k-mesh) and 26 s (108 k-points) on 4 vCPUs (Intel Xeon).", "r²SCAN single point with band energies (12 atoms, 3×3×3 k-mesh, bands at 80 k-points): 7 s on 16 vCPUs (Intel Xeon).", "r²SCAN single point with band energies (12 atoms, 3×3×3 k-mesh, bands at 21 k-points): 17 s on 4 vCPUs (Intel Xeon).", "r²SCAN+SOC single point with band energies (12 atoms, 3×3×3 k-mesh, with a search for the band edges over many further k-points): 19 s on 16 vCPUs (Intel Xeon).", "Together these used 11 vCPU-minutes."]}}